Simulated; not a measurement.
{"subject": "Diffusion of one Co adatom on Ta(110) with Pb in a quarter of its top layer", "series": ["Adatoms on Ta(110) with Pb in a quarter of its top layer, in which the adatom changes", "Co adatoms on Ta(110), with a solute in a quarter of its top layer, in which the solute changes"], "substrate": "The cell has Pb₄Ta₆₀ and one adatom, in 11.41 × 11.41 Å at 109°, and is 22.5 Å high. It was cut from the bcc crystal (a = 3.294 Å in r²SCAN+rVV10), with close-packed rows along x, and its lowest 32 atoms are held. The added element's arrangement is a chosen model, p(2×2), and wasn't compared with others, such as mixed, clustered or misfitted ones. The clean slab was relaxed in each semilocal method, also from one random shake, which found nothing lower by over 0.02 eV. No other reconstruction was tried, whatever the real face does.", "method": {"r²SCAN+rVV10": "Plane-wave PAW in the DFT code, with a cutoff of 510 eV (the middle of a smooth one), 3 × 3 k-points centred on Γ, Gaussian smearing of 0.15 eV extrapolated to zero, and a dipole correction. Spin is collinear, with a free moment. Each site and saddle is converged to 0.03 eV/Å on DFT's own forces, and each saddle's DFT curvature along its path is negative or nearly zero, unless a doubt says otherwise. Forces had an SCF tolerance of 1e-6 eV an atom, which is looser than the default. Each energy had the default, and the program's search for lower electronic states.", "PBEsol": "Converged in the same way at its own lattice constant (-0.4%), with a cutoff of 420 eV. Its points began at r²SCAN+rVV10's, and it had no search of its own for other sites or paths.", "RPBE": "Converged in the same way at its own lattice constant (+1.4%), with a cutoff of 420 eV. Its points began at r²SCAN+rVV10's, and it had no search of its own for other sites or paths.", "search": "The learned potential PET-OMat-S v1.0.0, corrected to this case's 28 r²SCAN+rVV10 points, proposed the structures. From 13 unlike places it found 3 sites and traced 4 paths between sites, and 5 exchanges with one surface atom, of which DFT followed the lowest if it came within about 0.6 eV of the hops. Every energy here is DFT's, but which sites a saddle joins, and the stability of each point in other directions, rest on that corrected potential.", "left_out": "The energies have no zero-point or thermal part, and no spin–orbit coupling. The cell is neutral, and the surface has no defects but those named."}, "known_errors": ["No measurement on a strained, capped, alloyed or partly covered metal was compared. Against 87 measured barriers on flat faces, mostly of metals, r²SCAN+rVV10's median error is 26% (0.08 eV), more often too high than too low, which misses our mark of 20%. Between cases that share an adatom or a substrate and differ by over 0.1 eV, it has the right order in 169 of 186 pairs, with a mean error of 47% of the mean difference. The measurements have errors too, and those of different laboratories sometimes differ severalfold. On the 67 that all three have, the median errors are 25% in r²SCAN+rVV10, 26% in PBEsol and 19% in RPBE.", "Against 26 measured adsorption energies of metal atoms, nearly all on metals, r²SCAN+rVV10's median error is 26% (0.53 eV; always guessing the measured median gives 15%), and it binds too strongly in 21. That misses our mark of 10%.", "A harder search from other starts, begun on another potential, was made for 24 random cases of this sort. It changed none of 31 barriers by over 0.03 eV, and 2 more had a value in only one of the searches. Rearranged structures are only met by chance, and it met one over 0.1 eV below the usual search's lowest in 1 of those cases. In one its lowest site was 1.6 eV (20%) higher.", "In 15 random cases on flat metals, two more layers with a finer k-mesh and more vacuum changed barriers by a mean of 0.01 eV (2% of their mean size) and at most 0.03 eV, and adsorption energies by a mean of 0.04 eV (1% or less of their mean size) and at most 0.14 eV. In 1 case the larger cell gave no barrier. In one more the two cells' lowest sites were unlike structures, 2.8 eV apart.", "In 11 random cases on flat metals, a wider cell changed barriers by a mean of 0.01 eV (3% of their mean size) and at most 0.07 eV, and adsorption energies by a mean of 0.04 eV (1% of their mean size) and at most 0.11 eV. In one more the two cells' lowest sites were unlike structures, 1.1 eV apart."], "meanings": "An adsorption energy is from the clean slab and the free atom, and is negative where the atom binds. A barrier for hopping is the highest saddle on the lowest route that was found from the adatom's lowest site to a copy of it, less that site's energy. A structure counts as rearranged, and not as a site, if an atom of the slab has left its place, or if the adatom lies over 2 Å below where it would touch the slab from above (by covalent radii).", "doubts": ["Some of these results are doubtful; see the notes after them."], "energies_eV": {"barrier for hopping, in the easiest direction": {"r²SCAN+rVV10": 1.095, "PBEsol": 1.488, "RPBE": 1.368}, "adsorption energy": {"r²SCAN+rVV10": -4.005, "PBEsol": -5.126, "RPBE": -3.879}, "energy after an exchange, from the adatom's lowest site": {"r²SCAN+rVV10": -1.197}, "adsorption energy in the rearranged structure": {"r²SCAN+rVV10": -5.202}}, "not_found": ["The barrier for exchange with a surface atom isn't given in r²SCAN+rVV10, PBEsol and RPBE. Its saddle lies 0.52, 0.44 and 0.43 eV above the lowest site, but it begins at another site, and in r²SCAN+rVV10 the lowest way to there that was traced takes about 0.59 eV."], "agreement_between_methods": ["The barrier for hopping spans 0.393 eV among these 3 methods, or 30% of their mean size.", "The adsorption energy spans 1.247 eV among these 3 methods, or 29% of their mean size.", "They agree on the sign of each energy that more than one of them gives."], "rates_per_second": {"about": "At 25, 100, 250 and 400 °C, for crossing one copy of that saddle from the site that its barrier counts from, by transition-state theory with no tunnelling or recrossing. Every method takes r²SCAN+rVV10's prefactors, which treat the adatom alone, on a held slab, as a quantum harmonic oscillator. The prefactors haven't been checked against measurements, and an error of 0.1 eV in a barrier changes a rate 49-fold at 25 °C and 5.6-fold at 400 °C.", "hopping, in the easiest direction": {"prefactor": "4.0e12, 4.0e12, 4.0e12, 4.0e12 (from vibrations of 3.2, 3.9 and 5.4 THz at the site, and 3.1 and 5.4 THz across the saddle)", "r²SCAN+rVV10": "1.2e-6, 6.5e-3, 1.1e2, 2.5e4", "PBEsol": "2.8e-13, 3.2e-8, 1.8e-2, 2.9e1", "RPBE": "3.0e-11, 1.3e-6, 2.6e-1, 2.3e2", "fastest_over_slowest": "4.4e6, 2.0e5, 6.1e3, 8.8e2"}}, "routes_in_r²SCAN+rVV10": {"barrier for hopping, in the easiest direction": "Routes of this height span the whole plane. On the corrected potential one of them has 2 moves, of 2.4 and 3.3 Å, and advances by (-5.7, 0.0) Å."}, "sites_and_saddles_in_r²SCAN+rVV10": {"lowest site": {"place": "0.4 Å from a threefold site", "nearest_neighbours_A": "2 Ta at 2.45, 1 Ta at 2.51", "height_over_the_clean_slab's_outermost_atom_A": 1.04, "most_displaced_atom_of_the_slab": "Ta, by 0.05 Å", "adatom's_Bader_charge_e": -0.54, "adatom's_Hirshfeld_moment_muB": 1.56, "cell's_moment_muB": 1.2, "change_in_the_work_function_eV": -0.12, "atoms_around_the_adatom_A": "Co 0.00 0.00 0.00; Ta 0.66 1.58 -1.75; Ta -1.27 -1.15 -1.75; Ta 1.60 -1.13 -1.56; Pb -2.24 1.59 -1.03; Ta -0.31 0.22 -3.98; Pb 3.52 1.59 -1.04; Pb -0.33 -3.85 -1.04"}, "saddle of the hop": {"energy_over_the_lowest_site_eV": 1.095, "place": "0.7 Å from a short bridge", "nearest_neighbours_A": "1 Ta at 2.36", "height_over_the_clean_slab's_outermost_atom_A": 1.43, "most_displaced_atom_of_the_slab": "Pb, by 0.14 Å", "adatom's_Bader_charge_e": -0.15, "adatom's_Hirshfeld_moment_muB": 2.03, "cell's_moment_muB": 1.83, "change_in_the_work_function_eV": -0.2, "adatom's_rough_share_of_the_motion_along_the_path": 0.94, "atoms_around_the_adatom_A": "Co 0.00 0.00 0.00; Ta 0.28 -0.72 -2.23; Pb -0.75 2.11 -1.50; Ta -2.53 -0.64 -1.93; Ta 2.16 2.00 -2.13; Ta 3.11 -0.67 -1.95; Pb 1.26 -3.36 -1.43"}, "saddle of the exchange, whose barrier isn't given": {"energy_over_the_lowest_site_eV": 0.522, "nearest_neighbours_A": "2 Ta at 2.35, 1 Ta at 2.41, 1 Pb at 2.51", "height_over_the_clean_slab's_outermost_atom_A": 0.24, "most_displaced_atom_of_the_slab": "Pb, by 1.41 Å, with its neighbours 1 Co at 2.51, 1 Ta at 2.86, 2 Ta at 2.98 Å", "adatom's_Bader_charge_e": -0.8, "adatom's_Hirshfeld_moment_muB": 0.88, "cell's_moment_muB": 0.69, "change_in_the_work_function_eV": 0.13, "adatom's_rough_share_of_the_motion_along_the_path": 0.66, "atoms_around_the_adatom_A": "Co 0.00 0.00 0.00; Ta 1.64 -1.39 -0.96; Ta -1.85 1.08 -0.96; Ta -1.30 -1.84 -0.86; Pb 1.37 1.97 0.72; Ta -0.14 -0.20 -2.99; Ta 3.68 1.15 -0.99; Ta -0.16 3.87 -0.99; Ta 1.71 2.42 -2.97"}, "end of the exchange": {"energy_over_the_lowest_site_eV": -1.197, "nearest_neighbours_A": "1 Ta at 2.53, 1 Ta at 2.55, 2 Ta at 2.59, 1 Pb at 2.61, 2 Ta at 2.80", "height_over_the_clean_slab's_outermost_atom_A": -0.97, "most_displaced_atom_of_the_slab": "Pb, by 1.72 Å, with its neighbours 1 Co at 2.61, 1 Ta at 3.11, 2 Ta at 3.16 Å", "place": "in the place of the atom that it pushed out", "adatom's_Bader_charge_e": -0.95, "adatom's_Hirshfeld_moment_muB": 1.31, "cell's_moment_muB": 1.53, "change_in_the_work_function_eV": 0.12, "atoms_around_the_adatom_A": "Co 0.00 0.00 0.00; Ta -0.94 -1.33 -1.94; Ta 0.98 1.39 -1.90; Ta -2.57 0.02 0.29; Ta 0.88 -2.42 0.29; Pb 0.57 0.81 2.41; Ta -0.85 2.66 0.27; Ta 2.79 0.08 0.27; Ta -1.89 1.40 -1.96; Ta 1.96 -1.32 -1.96; Ta -1.90 -2.68 0.37; Ta 1.95 2.75 0.41"}, "other site 1": {"energy_over_the_lowest_site_eV": 0.185, "nearest_neighbours_A": "1 Ta at 2.37, 2 Ta at 2.54, 1 Pb at 2.58", "height_over_the_clean_slab's_outermost_atom_A": 0.87, "most_displaced_atom_of_the_slab": "Pb, by 0.74 Å", "adatom's_Bader_charge_e": -0.54, "adatom's_Hirshfeld_moment_muB": 1.56, "cell's_moment_muB": 1.58, "change_in_the_work_function_eV": -0.02, "atoms_around_the_adatom_A": "Co 0.00 0.00 0.00; Ta -1.04 -1.46 -1.55; Ta 1.82 -0.89 -1.53; Ta -1.44 1.42 -1.53; Pb 1.46 2.05 -0.56; Ta 0.12 0.17 -3.68"}}, "clean_surface": {"work_function_eV": {"r²SCAN+rVV10": 4.31, "PBEsol": 4.28, "RPBE": 4.02}, "top_layer's_d_band_centre_from_the_Fermi_level_eV": {"r²SCAN+rVV10": {"Ta": 1.12}}}, "free_atom": {"moment_muB": {"r²SCAN+rVV10": 3.0, "PBEsol": 3.0, "RPBE": 3.0}}, "notes_on_the_results": {"doubts": ["The search met a structure in which the atom has gone beneath the surface, or displaced or reacted with its atoms, and which is 1.20 eV lower in r²SCAN+rVV10. So any barriers are those of a metastable adatom, and the barrier to that structure, which isn't given in r²SCAN+rVV10, may be lower.", "The methods give the adatom unlike spins at its lowest site, with 1.6 μB in r²SCAN+rVV10, 0.0 μB in PBEsol and 0.0 μB in RPBE."]}, "run_times": ["r²SCAN+rVV10 relaxation of a bulk metal in the DFT code (1 atoms): 12 s on 8 vCPUs (AMD EPYC).", "r²SCAN+rVV10 relaxation of a clean slab (64 atoms): 907 s on 16 vCPUs (AMD EPYC).", "search for sites and paths on the learned potential PET-OMat-S v1.0.0 (65 atoms): 229 s on 8 vCPUs (Intel Xeon).", "r²SCAN+rVV10 single points that steer the search in the DFT code, 7 runs (65 atoms): 19 to 34 s each on one H100.", "search for sites and paths on the learned potential PET-OMat-S v1.0.0, corrected to the DFT points so far, 3 runs (65 atoms): 250 to 384 s each on 8 vCPUs (AMD EPYC, Intel Xeon).", "r²SCAN+rVV10 points that settle a minimum, and its search for lower states, in the DFT code, 3 runs (65 atoms): 71 to 74 s each on one H100.", "r²SCAN+rVV10 points that settle a saddle, and its search for lower states, in the DFT code, 2 runs (65 atoms): 81 to 109 s each on one H100.", "r²SCAN+rVV10 single point of a clean slab, with the search for lower states, in the DFT code (64 atoms): 52 s on one H100.", "r²SCAN+rVV10 states of a free atom in the DFT code (1 atoms): 152 s on 8 vCPUs (AMD EPYC).", "r²SCAN+rVV10 single points for the adatom's vibrations in the DFT code, 2 runs (65 atoms): 77 to 92 s each on one H100.", "PBEsol relaxation of a bulk metal in the DFT code (1 atoms): 8 s on 8 vCPUs (AMD EPYC).", "PBEsol relaxation of a clean slab, 2 runs (64 atoms): 69 to 686 s each on 16 vCPUs (Intel Xeon 6975P-C).", "PBEsol single point of a clean slab, with the search for lower states, in the DFT code (64 atoms): 719 s on 16 vCPUs (Intel Xeon).", "PBEsol states of a free atom in the DFT code (1 atoms): 26 s on 8 vCPUs (AMD EPYC).", "PBEsol points that settle a minimum, and its search for lower states, in the DFT code, 2 runs (65 atoms): 48 to 50 s each on one H100.", "PBEsol points that settle a saddle, and its search for lower states, in the DFT code, 2 runs (65 atoms): 79 to 106 s each on one H100.", "RPBE relaxation of a bulk metal in the DFT code (1 atoms): 9 s on 8 vCPUs (AMD EPYC).", "RPBE relaxation of a clean slab, 2 runs (64 atoms): 67 to 762 s each on 16 vCPUs (Intel Xeon 6975P-C).", "RPBE single point of a clean slab, with the search for lower states, in the DFT code (64 atoms): 1,036 s on 16 vCPUs (Intel Xeon).", "RPBE states of a free atom in the DFT code (1 atoms): 30 s on 8 vCPUs (AMD EPYC).", "RPBE points that settle a minimum, and its search for lower states, in the DFT code, 2 runs (65 atoms): 69 to 87 s each on one H100.", "RPBE points that settle a saddle, and its search for lower states, in the DFT code, 2 runs (65 atoms): 73 to 104 s each on one H100."]}